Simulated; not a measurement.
{"formula": "CuSO4·3H2O", "space_group": "Cc", "property": "orbital make-up of the electronic states", "method": {"name": "r²SCAN+U (U = 3 eV on Cu), with Löwdin's projections of the states", "program": "our DFT code", "known_error": "In our tests on eleven compounds of Cr to Ni, VASP's U, which acts on other orbitals than our DFT code's, gave the d states 1 to 9 points more of the valence edge, in one made the lowest empty state another band's, and moved the d states' centre up by up to 0.4 eV and the anion's p down by up to 0.6 in the five where those were compared, while another choice of orbitals often changes a share by 10 to 60% of itself."}, "notes": ["Our DFT code projects the states on free atoms' orbitals, made orthogonal by Löwdin's method, and our own script averages over energy, so counts and shares are approximate.", "A shell's centre is the mean energy of the middle 80% of its filled states, over all its element's atoms, and its marks are the means around their 10% and 90% points. Its count includes its share of the bonds, so a formally empty shell has one too.", "What a shell has below the lowest energy that is counted, as in the 2s bands of N, O and F, is left out, so its count can be short.", "Energies are from the valence-band top, and states are counted down to −12 eV. A shell may have gaps between its marks, so its centre is a mean and needn't be a level. Weight in a distant band can pull a mark far out, and the centre too.", "The U lowers the filled states of the shell that it acts on and raises the empty ones, so these figures depend on its size.", "The shares of the highest filled and the lowest empty state are means over any states that are degenerate with them. Those within 0.3 eV can differ, since a flatter band nearby can outweigh that state.", "The rest of the states lies in shells that aren't named, such as most elements' outer s, or in no orbital, as between the atoms. Most metals' empty p shells aren't projected on, so their neighbours' counts and shares take in part of that weight.", "The remaining notes are on the crystal's structure and ground state.", "In our tests on ten oxides and oxychlorides of divalent Cu, the gap in r²SCAN with a U missed measured ones by 0.4 eV on average, and was from 1.0 too narrow to 0.4 too wide.", "r²SCAN+U can choose the wrong magnetic order, or give one to a crystal that really has none."], "caution": "The crystal's structure or ground state is in some doubt; see the notes after the results.", "values": {"filled_shells": {"Cu 3d": {"electrons_per_atom": 9.2, "centre_eV": -3.17, "lower_mark_eV": -5.6, "upper_mark_eV": -1.4}, "H 1s": {"electrons_per_atom": 0.4, "centre_eV": -7.37, "lower_mark_eV": -8.6, "upper_mark_eV": -4.4}, "S 3p": {"electrons_per_atom": 1.2, "centre_eV": -6.03, "lower_mark_eV": -7.6, "upper_mark_eV": -3.4}, "O 2p": {"electrons_per_atom": 5.0, "centre_eV": -3.56, "lower_mark_eV": -7.6, "upper_mark_eV": -0.6}}, "shares_within_0.3_eV_of_the_valence_band_top_percent": {"O 2p": 85, "Cu 3d": 13, "the rest": 2}, "shares_within_0.3_eV_of_the_conduction_band_bottom_percent": {"Cu 3d": 73, "O 2p": 21, "the rest": 5}, "shares_of_the_highest_filled_state_percent": {"O 2p": 75, "Cu 3d": 23, "the rest": 2}, "shares_of_the_lowest_empty_state_percent": {"Cu 3d": 74, "O 2p": 19, "H 1s": 1, "the rest": 6}, "other_spins_edge_below_the_valence_band_top_eV": 0.17, "other_spins_edge_above_the_conduction_band_bottom_eV": 3.02, "top_and_bottom_have_opposite_spins": false}, "structure": {"cell": {"a": 5.518, "b": 13.041, "c": 7.368, "beta": 95.93}, "sites": [["Cu", "4a", 0, 0.1343, 0], ["H", "4a", 0.0585, 0.333, 0.5277], ["H", "4a", 0.0837, 0.1029, 0.3503], ["H", "4a", 0.1974, 0.3101, 0.723], ["H", "4a", 0.2371, 0.1969, 0.2868], ["H", "4a", 0.3461, 0.0829, 0.7903], ["H", "4a", 0.381, 0.0288, 0.9837], ["S", "4a", 0.2399, 0.3864, 0.0827], ["O", "4a", 0.0208, 0.4454, 0.1172], ["O", "4a", 0.1713, 0.1297, 0.2504], ["O", "4a", 0.179, 0.3039, 0.9492], ["O", "4a", 0.211, 0.3065, 0.5905], ["O", "4a", 0.3121, 0.0909, 0.9182], ["O", "4a", 0.3373, 0.3343, 0.2566], ["O", "4a", 0.4258, 0.4551, 0.0181]], "relaxed_in": "r²SCAN+U (U = 3 eV on Cu)", "starting_structure": "a measured one from the Crystallography Open Database"}, "ground_state": {"method": "r²SCAN+U", "program": "our DFT code", "energy_above_hull_meV_per_atom": 0, "magnetic_order": "ferromagnetic", "kind_of_order_is_decided_in_this_method": false}, "notes_on_the_results": {"notes": ["The remaining notes are on the crystal's structure and ground state.", "The magnetic order is undecided, since the lowest states are too close to rank with confidence.", "The gap depends on the order: in r²SCAN+U and on the same k-points, another state, with opposed spins and no net moment, has a gap that is 0.11 eV wider.", "The electrons with a U may settle in several states, and this is the lowest that a search found in this cell."]}, "run_times": {"this_property": ["Our DFT code, r²SCAN+U single point with density of states (30 atoms, 100 k-points, 968-point k-mesh for the density of states, spin-polarised): 3.3 min on 16 vCPUs (AMD EPYC)."]}}